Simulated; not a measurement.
{"material": "amorphous Ga₀.₆Al₀.₄O₁.₅ on InP", "family": "amorphous insulators on silicon, germanium and other cubic channels", "design": {"channel": "InP", "host": "Ga", "guest": "Al", "share": 0.4, "nitrogen": 0}, "what": "one periodic stack of amorphous Ga₀.₆Al₀.₄O₁.₅ and InP(001), with two interfaces", "formula": "Al27Ga41In48O114P40", "method": "A stack is periodic, with two abrupt interfaces on InP(001), and has no native oxide, interlayer, hydrogen or fixed charge. Both of the channel's faces end in In. The insulator has just enough extra anions to take the electrons of the faces' cut bonds. The insulator was melted and quenched between the faces by the learned potential PET-MAD, with every mass set to 25 u, under restraints that keep the channel whole, its back bonds free of anions, the anions apart and the film unpolarised. Then r²SCAN relaxed it for up to about eight steps at one k-point, with the channel's inner planes held, and lined up the two sides by the potentials at their atoms. The insulator's edges are medians over 6 cells of the glass alone, which PET-MAD quenched and r²SCAN relaxed. They are from PBE0 with 1/ε∞ of exact exchange, in one snapshot of PET-MAD's zero-point and 300 K vibrations. The channel's edges are HSE06's at r²SCAN's lattice, with the valence edge raised as spin–orbit coupling raises r²SCAN's. The code is our DFT code, but for the channel's lattice and spin–orbit shift and the glass's ε∞, which are VASP's.", "check_against_measurements": {"summary": "This method failed its check, against internal photoemission from one group on 12 channels and photoemission from seven groups on silicon. Between channels, a change in the insulator's conduction edge over the channel's valence edge was 0.68 eV off (root mean square), where 0.5 was allowed and predicting no change gives 0.70. A change of insulator was 0.69 eV off for electrons, against 0.64, and 0.87 for holes, against 0.92. Without silica, both were about twice as far off as predicting no change. Against internal photoemission, the conduction edges of insulators other than silica lay 0.5 eV too low on silicon, on average, and 0.5 eV too high on germanium. Barriers for holes were 0.7 eV too high on average, and Al₂O₃'s and HfO₂'s on silicon 0.9 to 2.3 eV too high. Nine of the alloy channels weren't compared, SiGe among them. The channel's gap, which the barrier for electrons subtracts, is unchecked, as are the density, the permittivity and the bonds.", "properties": {}}, "caveats": ["The potential feels no long-range field, and it sets where the ions near the interface end up, and so the interface's dipole. Melting eight pairs again in r²SCAN moved their mean barriers by up to 0.7 eV, and the standard errors leave that out.", "A stack has a gap if r²SCAN gives it over 0.3 eV at its one k-point. The others are averaged in, and the mean is unsound if they are the majority.", "By our own rule, a cell is partly crystallised if its cations' strongest Bragg peak is over half a perfect crystal's. Glassy ones have 0.15 to 0.4 of it, and some lie between.", "The hybrid's gaps of these glasses can miss those of real films by about 2 eV either way. Silica's is 9.9 eV against a measured 8.9 (Afanas'ev and Stesmans, 2000)."], "this_stack": {"electron_barrier_ev": 0.895, "hole_barrier_ev": 3.16, "r2scan_gap_at_one_k_point_ev": 1.49}, "mean_of_all_stacks": {"electron_barrier_ev": 1.161, "hole_barrier_ev": 2.893, "percent_with_a_gap": 100.0}, "partly_crystallised": false, "strongest_bragg_peak_of_the_cations": 0.165, "mean_atom_of_the_channel_faces": {"bonds_to_insulator_anions": 2.688, "bonds_to_insulator_cations": 0.5, "bonds_along_the_face": 0.0, "share_with_under_four_bonds": 0.0}, "largest_force_left_ev_angstrom": 0.477, "quench_ps": 14.1, "structure_from_learned_potential": {"lattice_angstrom": [[11.81, 0.0, 0.0], [0.0, 11.81, 0.0], [0.0, 0.0, 33.212]], "sites_fractional": [["In", 0.9741, 0.9845, 0.4355], ["In", 0.26, 0.2744, 0.4269], ["In", 0.0151, 0.5214, 0.4477], ["In", 0.2699, 0.7471, 0.4373], ["In", 0.507, 0.9788, 0.4441], ["In", 0.6834, 0.2426, 0.4516], ["In", 0.5287, 0.4932, 0.462], ["In", 0.7511, 0.7404, 0.4606], ["P", 0.1113, 0.3881, 0.3953], ["P", 0.384, 0.1196, 0.4006], ["P", 0.1288, 0.873, 0.4002], ["P", 0.393, 0.6096, 0.4002], ["P", 0.6152, 0.3804, 0.3997], ["P", 0.8577, 0.1349, 0.4023], ["P", 0.6376, 0.8591, 0.4023], ["P", 0.8771, 0.6345, 0.4046], ["In", 0.99, 0.2443, 0.3557], ["In", 0.2511, 0.0006, 0.3554], ["In", 0.9989, 0.7478, 0.356], ["In", 0.255, 0.5072, 0.3548], ["In", 0.5027, 0.2511, 0.3545], ["In", 0.7486, 0.9978, 0.3571], ["In", 0.5028, 0.7484, 0.3566], ["In", 0.7551, 0.5029, 0.3588], ["P", 0.125, 0.125, 0.3111], ["P", 0.375, 0.375, 0.3111], ["P", 0.125, 0.625, 0.3111], ["P", 0.375, 0.875, 0.3111], ["P", 0.625, 0.125, 0.3111], ["P", 0.875, 0.375, 0.3111], ["P", 0.625, 0.625, 0.3111], ["P", 0.875, 0.875, 0.3111], ["In", 0.0, 0.0, 0.2667], ["In", 0.25, 0.25, 0.2667], ["In", 0.0, 0.5, 0.2667], ["In", 0.25, 0.75, 0.2667], ["In", 0.5, 0.0, 0.2667], ["In", 0.75, 0.25, 0.2667], ["In", 0.5, 0.5, 0.2667], ["In", 0.75, 0.75, 0.2667], ["P", 0.125, 0.375, 0.2222], ["P", 0.375, 0.125, 0.2222], ["P", 0.125, 0.875, 0.2222], ["P", 0.375, 0.625, 0.2222], ["P", 0.625, 0.375, 0.2222], ["P", 0.875, 0.125, 0.2222], ["P", 0.625, 0.875, 0.2222], ["P", 0.875, 0.625, 0.2222], ["In", 0.0, 0.25, 0.1778], ["In", 0.25, 0.0, 0.1778], ["In", 0.0, 0.75, 0.1778], ["In", 0.25, 0.5, 0.1778], ["In", 0.5, 0.25, 0.1778], ["In", 0.75, 0.0, 0.1778], ["In", 0.5, 0.75, 0.1778], ["In", 0.75, 0.5, 0.1778], ["P", 0.125, 0.125, 0.1333], ["P", 0.375, 0.375, 0.1333], ["P", 0.125, 0.625, 0.1333], ["P", 0.375, 0.875, 0.1333], ["P", 0.625, 0.125, 0.1333], ["P", 0.875, 0.375, 0.1333], ["P", 0.625, 0.625, 0.1333], ["P", 0.875, 0.875, 0.1333], ["In", 0.0025, 0.9939, 0.0876], ["In", 0.2457, 0.2574, 0.0867], ["In", 0.005, 0.5001, 0.0907], ["In", 0.2605, 0.746, 0.0834], ["In", 0.488, 0.0091, 0.0869], ["In", 0.7446, 0.2511, 0.0885], ["In", 0.4975, 0.4993, 0.0868], ["In", 0.7525, 0.7516, 0.0904], ["P", 0.1338, 0.3976, 0.0422], ["P", 0.3638, 0.1354, 0.0395], ["P", 0.1323, 0.8814, 0.0387], ["P", 0.3912, 0.6187, 0.0345], ["P", 0.6194, 0.3727, 0.042], ["P", 0.8651, 0.1159, 0.0455], ["P", 0.6316, 0.8854, 0.0498], ["P", 0.8892, 0.6331, 0.0482], ["In", 0.983, 0.2681, 0.0144], ["In", 0.2065, 0.0455, 0.9904], ["In", 0.0307, 0.7264, 0.9967], ["In", 0.275, 0.4922, 0.9775], ["In", 0.4955, 0.2536, 0.989], ["In", 0.7214, 0.018, 0.9944], ["In", 0.5631, 0.7429, 0.9989], ["In", 0.7677, 0.501, 0.0074], ["O", 0.5854, 0.8416, 0.7625], ["O", 0.6893, 0.869, 0.9595], ["Ga", 0.8876, 0.1074, 0.904], ["O", 0.9041, 0.4381, 0.4889], ["O", 0.7949, 0.996, 0.546], ["O", 0.6199, 0.7821, 0.5118], ["Al", 0.4251, 0.5797, 0.883], ["Ga", 0.3581, 0.4428, 0.5896], ["O", 0.6592, 0.824, 0.6783], ["O", 0.6914, 0.1069, 0.6411], ["Ga", 0.1188, 0.5143, 0.7294], ["Ga", 0.0189, 0.5569, 0.8362], ["Al", 0.6437, 0.1883, 0.6861], ["O", 0.1462, 0.9741, 0.786], ["Ga", 0.2064, 0.7308, 0.8629], ["O", 0.9939, 0.2306, 0.5394], ["Ga", 0.4125, 0.1097, 0.7214], ["Ga", 0.4643, 0.9798, 0.9508], ["O", 0.3211, 0.038, 0.9389], ["Al", 0.872, 0.8761, 0.7608], ["Ga", 0.2874, 0.3054, 0.5135], ["Al", 0.7124, 0.7222, 0.5484], ["Ga", 0.0697, 0.2155, 0.5952], ["O", 0.4415, 0.6428, 0.7754], ["Al", 0.478, 0.3552, 0.8265], ["Al", 0.2023, 0.0566, 0.6718], ["Ga", 0.8874, 0.8546, 0.6031], ["Al", 0.571, 0.5602, 0.7728], ["Ga", 0.0382, 0.5468, 0.9212], ["Ga", 0.6061, 0.5199, 0.6047], ["Ga", 0.703, 0.0979, 0.5245], ["O", 0.1766, 0.4319, 0.6826], ["Ga", 0.8267, 0.1255, 0.7479], ["O", 0.3092, 0.6055, 0.8494], ["O", 0.1336, 0.43, 0.938], ["O", 0.4489, 0.4255, 0.8771], ["O", 0.231, 0.579, 0.7602], ["Ga", 0.1977, 0.294, 0.7105], ["O", 0.8461, 0.3546, 0.9824], ["Ga", 0.7027, 0.4885, 0.6918], ["Ga", 0.4239, 0.3264, 0.6599], ["O", 0.3052, 0.8072, 0.8974], ["O", 0.9656, 0.1304, 0.7729], ["O", 0.2674, 0.4418, 0.5412], ["Al", 0.107, 0.0956, 0.7615], ["O", 0.0071, 0.6064, 0.7127], ["O", 0.9333, 0.8801, 0.8072], ["Ga", 0.8092, 0.7059, 0.9441], ["Al", 0.616, 0.9916, 0.7655], ["Al", 0.1104, 0.2803, 0.9331], ["Ga", 0.2904, 0.9055, 0.7857], ["Ga", 0.9497, 0.1401, 0.8278], ["O", 0.836, 0.4075, 0.5601], ["O", 0.1581, 0.9126, 0.6718], ["O", 0.0867, 0.8544, 0.8714], ["O", 0.8102, 0.1436, 0.8532], ["O", 0.7649, 0.9853, 0.7566], ["O", 0.1033, 0.3648, 0.7485], ["O", 0.3505, 0.2586, 0.7062], ["O", 0.0277, 0.0732, 0.8682], ["Al", 0.8726, 0.5984, 0.7457], ["O", 0.4219, 0.6125, 0.4975], ["Ga", 0.9126, 0.3989, 0.6077], ["O", 0.5582, 0.9229, 0.6085], ["Ga", 0.3121, 0.1383, 0.819], ["Ga", 0.1873, 0.0593, 0.8981], ["Al", 0.0946, 0.1463, 0.5148], ["O", 0.3643, 0.4067, 0.7983], ["O", 0.9279, 0.596, 0.9554], ["Ga", 0.1002, 0.3301, 0.803], ["O", 0.0955, 0.9942, 0.9374], ["Ga", 0.3907, 0.6421, 0.642], ["Ga", 0.5318, 0.2905, 0.543], ["O", 0.4274, 0.8322, 0.969], ["O", 0.3236, 0.3056, 0.6155], ["O", 0.5173, 0.2039, 0.6541], ["O", 0.6449, 0.6488, 0.8083], ["O", 0.1142, 0.1999, 0.9773], ["O", 0.7857, 0.2222, 0.5023], ["Ga", 0.4022, 0.9102, 0.8716], ["Ga", 0.9163, 0.9308, 0.5201], ["Ga", 0.3517, 0.3015, 0.8988], ["Ga", 0.6971, 0.8926, 0.9054], ["O", 0.6055, 0.2875, 0.8488], ["Ga", 0.5574, 0.087, 0.6114], ["O", 0.9679, 0.931, 0.7255], ["Ga", 0.4628, 0.767, 0.5109], ["O", 0.8071, 0.6088, 0.6896], ["Ga", 0.9916, 0.8949, 0.9119], ["O", 0.3796, 0.5962, 0.9333], ["Al", 0.6943, 0.356, 0.7585], ["O", 0.6883, 0.5633, 0.472], ["Al", 0.7609, 0.2808, 0.9479], ["Ga", 0.1411, 0.4788, 0.6301], ["O", 0.3635, 0.3352, 0.9531], ["O", 0.1808, 0.1523, 0.5583], ["Ga", 0.002, 0.8925, 0.6758], ["O", 0.6008, 0.0598, 0.8113], ["O", 0.6415, 0.3317, 0.7089], ["O", 0.3857, 0.2266, 0.5441], ["O", 0.8445, 0.9548, 0.8982], ["O", 0.2687, 0.5606, 0.6124], ["O", 0.1448, 0.1411, 0.7126], ["Ga", 0.5182, 0.7567, 0.8064], ["O", 0.6475, 0.5183, 0.8848], ["O", 0.2875, 0.0196, 0.856], ["Al", 0.3004, 0.8499, 0.6838], ["O", 0.9578, 0.5806, 0.789], ["O", 0.8118, 0.742, 0.7495], ["Al", 0.624, 0.8008, 0.6295], ["O", 0.1842, 0.2249, 0.4827], ["O", 0.6773, 0.5797, 0.5592], ["O", 0.1746, 0.1938, 0.7972], ["O", 0.5413, 0.6676, 0.6216], ["O", 0.0889, 0.6366, 0.8781], ["O", 0.7929, 0.1348, 0.948], ["O", 0.9469, 0.4847, 0.8786], ["O", 0.9296, 0.8107, 0.9529], ["Al", 0.3304, 0.678, 0.7417], ["O", 0.9809, 0.8575, 0.5614], ["O", 0.7133, 0.4531, 0.6375], ["O", 0.7434, 0.229, 0.7803], ["O", 0.613, 0.3149, 0.9428], ["O", 0.5361, 0.9433, 0.8992], ["O", 0.1812, 0.1445, 0.6311], ["O", 0.339, 0.0102, 0.6872], ["Al", 0.9091, 0.3446, 0.877], ["O", 0.3944, 0.0535, 0.5996], ["O", 0.3911, 0.8255, 0.553], ["O", 0.9262, 0.2356, 0.6222], ["O", 0.395, 0.2349, 0.8489], ["O", 0.356, 0.0625, 0.7721], ["Ga", 0.2866, 0.5343, 0.4956], ["O", 0.7449, 0.786, 0.596], ["O", 0.1798, 0.6671, 0.9643], ["O", 0.6938, 0.6371, 0.9737], ["O", 0.1453, 0.4605, 0.8258], ["Al", 0.4126, 0.9006, 0.596], ["O", 0.7764, 0.3336, 0.898], ["O", 0.9742, 0.2536, 0.9125], ["O", 0.0292, 0.028, 0.4948], ["O", 0.7855, 0.4682, 0.7459], ["O", 0.4009, 0.8459, 0.4662], ["O", 0.6067, 0.5958, 0.7226], ["O", 0.5692, 0.0926, 0.7249], ["O", 0.3605, 0.8165, 0.6362], ["O", 0.5077, 0.4234, 0.5729], ["Ga", 0.8443, 0.1176, 0.6455], ["Al", 0.8865, 0.3168, 0.5214], ["O", 0.9552, 0.7673, 0.6466], ["O", 0.9832, 0.526, 0.6331], ["O", 0.1932, 0.7846, 0.8105], ["O", 0.452, 0.4762, 0.6466], ["O", 0.3381, 0.3956, 0.4686], ["O", 0.9198, 0.983, 0.6379], ["Al", 0.2765, 0.5173, 0.8081], ["O", 0.5577, 0.082, 0.9754], ["O", 0.0795, 0.3718, 0.597], ["O", 0.6134, 0.0893, 0.4772], ["Al", 0.9343, 0.631, 0.666], ["O", 0.3204, 0.6789, 0.6895], ["Al", 0.6306, 0.3764, 0.8925], ["O", 0.8695, 0.8793, 0.4696], ["Al", 0.3026, 0.1682, 0.5901], ["Ga", 0.3169, 0.7361, 0.9478], ["Ga", 0.7841, 0.5298, 0.5171], ["O", 0.17, 0.6079, 0.4704], ["Al", 0.0721, 0.8774, 0.8192], ["O", 0.2095, 0.2244, 0.8982], ["Al", 0.6809, 0.1731, 0.8272], ["O", 0.8039, 0.1734, 0.6975], ["O", 0.5819, 0.4176, 0.7871], ["Ga", 0.6704, 0.7465, 0.7234], ["O", 0.8297, 0.6839, 0.5175], ["O", 0.5119, 0.697, 0.8647], ["Al", 0.6547, 0.6463, 0.863], ["O", 0.4159, 0.8691, 0.8186], ["O", 0.3136, 0.8281, 0.7385], ["O", 0.5761, 0.3415, 0.4938], ["O", 0.6065, 0.1642, 0.5635], ["O", 0.9666, 0.2992, 0.8296], ["O", 0.7406, 0.7417, 0.8917]]}, "structure_after_r2scan": {"lattice_angstrom": [[11.81, 0.0, 0.0], [0.0, 11.81, 0.0], [0.0, 0.0, 33.212]], "sites_fractional": [["In", 0.973, 0.9852, 0.4372], ["In", 0.2547, 0.2671, 0.4261], ["In", 0.0137, 0.5185, 0.4478], ["In", 0.2651, 0.7473, 0.4375], ["In", 0.5038, 0.9774, 0.446], ["In", 0.6821, 0.241, 0.4528], ["In", 0.5235, 0.4914, 0.4594], ["In", 0.7481, 0.7459, 0.4565], ["P", 0.1089, 0.3856, 0.3957], ["P", 0.3831, 0.1167, 0.401], ["P", 0.1262, 0.8747, 0.4008], ["P", 0.3902, 0.6103, 0.4009], ["P", 0.6152, 0.3763, 0.4], ["P", 0.8573, 0.1354, 0.4037], ["P", 0.6332, 0.8625, 0.4019], ["P", 0.8782, 0.633, 0.4043], ["In", 0.9881, 0.2422, 0.3554], ["In", 0.2501, 0.9993, 0.3551], ["In", 0.9993, 0.7478, 0.3558], ["In", 0.2538, 0.5056, 0.355], ["In", 0.5011, 0.249, 0.3544], ["In", 0.7492, 0.9991, 0.3571], ["In", 0.5009, 0.7477, 0.3564], ["In", 0.7546, 0.5016, 0.3587], ["P", 0.125, 0.125, 0.3111], ["P", 0.375, 0.375, 0.3111], ["P", 0.125, 0.625, 0.3111], ["P", 0.375, 0.875, 0.3111], ["P", 0.625, 0.125, 0.3111], ["P", 0.875, 0.375, 0.3111], ["P", 0.625, 0.625, 0.3111], ["P", 0.875, 0.875, 0.3111], ["In", 0.0, 0.0, 0.2667], ["In", 0.25, 0.25, 0.2667], ["In", 0.0, 0.5, 0.2667], ["In", 0.25, 0.75, 0.2667], ["In", 0.5, 0.0, 0.2667], ["In", 0.75, 0.25, 0.2667], ["In", 0.5, 0.5, 0.2667], ["In", 0.75, 0.75, 0.2667], ["P", 0.125, 0.375, 0.2222], ["P", 0.375, 0.125, 0.2222], ["P", 0.125, 0.875, 0.2222], ["P", 0.375, 0.625, 0.2222], ["P", 0.625, 0.375, 0.2222], ["P", 0.875, 0.125, 0.2222], ["P", 0.625, 0.875, 0.2222], ["P", 0.875, 0.625, 0.2222], ["In", 0.0, 0.25, 0.1778], ["In", 0.25, 0.0, 0.1778], ["In", 0.0, 0.75, 0.1778], ["In", 0.25, 0.5, 0.1778], ["In", 0.5, 0.25, 0.1778], ["In", 0.75, 0.0, 0.1778], ["In", 0.5, 0.75, 0.1778], ["In", 0.75, 0.5, 0.1778], ["P", 0.125, 0.125, 0.1333], ["P", 0.375, 0.375, 0.1333], ["P", 0.125, 0.625, 0.1333], ["P", 0.375, 0.875, 0.1333], ["P", 0.625, 0.125, 0.1333], ["P", 0.875, 0.375, 0.1333], ["P", 0.625, 0.625, 0.1333], ["P", 0.875, 0.875, 0.1333], ["In", 0.9998, 0.9965, 0.0885], ["In", 0.2445, 0.2583, 0.0873], ["In", 0.0035, 0.5018, 0.0903], ["In", 0.2593, 0.7459, 0.0849], ["In", 0.4871, 0.0092, 0.0876], ["In", 0.7421, 0.2533, 0.0881], ["In", 0.4993, 0.4971, 0.0873], ["In", 0.7527, 0.7517, 0.0902], ["P", 0.1297, 0.3944, 0.0415], ["P", 0.36, 0.1339, 0.0405], ["P", 0.1344, 0.8866, 0.0411], ["P", 0.3795, 0.6118, 0.0373], ["P", 0.6206, 0.3756, 0.0407], ["P", 0.8599, 0.1129, 0.0455], ["P", 0.6271, 0.8837, 0.05], ["P", 0.8903, 0.6353, 0.0467], ["In", 0.9754, 0.2666, 0.0145], ["In", 0.1998, 0.0484, 0.9922], ["In", 0.0349, 0.7367, 0.9995], ["In", 0.2569, 0.4841, 0.9779], ["In", 0.4873, 0.2509, 0.9912], ["In", 0.7159, 0.0156, 0.9953], ["In", 0.5446, 0.7318, 0.006], ["In", 0.7714, 0.5047, 0.0035], ["O", 0.5829, 0.8327, 0.7625], ["O", 0.7058, 0.8652, 0.9603], ["Ga", 0.8807, 0.1044, 0.9059], ["O", 0.8972, 0.4357, 0.4905], ["O", 0.7923, 0.9926, 0.5475], ["O", 0.6139, 0.7814, 0.5105], ["Al", 0.4329, 0.5619, 0.8876], ["Ga", 0.3449, 0.422, 0.5855], ["O", 0.6615, 0.8048, 0.6763], ["O", 0.6928, 0.1005, 0.6419], ["Ga", 0.098, 0.5089, 0.7418], ["Ga", 0.0165, 0.5401, 0.8357], ["Al", 0.6461, 0.1764, 0.6882], ["O", 0.1416, 0.9542, 0.7867], ["Ga", 0.2002, 0.7145, 0.8667], ["O", 0.9974, 0.2278, 0.5404], ["Ga", 0.4111, 0.0974, 0.7245], ["Ga", 0.4572, 0.9758, 0.9517], ["O", 0.3174, 0.042, 0.9418], ["Al", 0.8694, 0.8565, 0.7607], ["Ga", 0.2859, 0.3, 0.5115], ["Al", 0.7091, 0.719, 0.5448], ["Ga", 0.0734, 0.1973, 0.598], ["O", 0.4461, 0.6234, 0.7765], ["Al", 0.4642, 0.3357, 0.8277], ["Al", 0.1995, 0.0439, 0.6755], ["Ga", 0.8794, 0.8367, 0.6047], ["Al", 0.5948, 0.5434, 0.7744], ["Ga", 0.0048, 0.5339, 0.9199], ["Ga", 0.6101, 0.5171, 0.5973], ["Ga", 0.7021, 0.0958, 0.5257], ["O", 0.1733, 0.4214, 0.6892], ["Ga", 0.8262, 0.1105, 0.7509], ["O", 0.3174, 0.5924, 0.8532], ["O", 0.1099, 0.4249, 0.9378], ["O", 0.4371, 0.4024, 0.8796], ["O", 0.2311, 0.5671, 0.7637], ["Ga", 0.1979, 0.2863, 0.716], ["O", 0.8371, 0.3474, 0.9828], ["Ga", 0.6641, 0.4775, 0.6857], ["Ga", 0.4235, 0.3123, 0.6644], ["O", 0.2976, 0.7939, 0.9006], ["O", 0.9632, 0.1102, 0.7768], ["O", 0.2565, 0.4359, 0.5394], ["Al", 0.1061, 0.0816, 0.7648], ["O", 0.0055, 0.6031, 0.7135], ["O", 0.9336, 0.8395, 0.806], ["Ga", 0.7944, 0.7161, 0.9485], ["Al", 0.6162, 0.9818, 0.7687], ["Al", 0.0953, 0.2744, 0.9316], ["Ga", 0.2861, 0.8871, 0.7871], ["Ga", 0.9571, 0.1385, 0.8311], ["O", 0.843, 0.3927, 0.5658], ["O", 0.1546, 0.8988, 0.6747], ["O", 0.082, 0.8422, 0.872], ["O", 0.8129, 0.1652, 0.8559], ["O", 0.7646, 0.9696, 0.76], ["O", 0.1058, 0.3513, 0.7549], ["O", 0.3491, 0.2446, 0.7102], ["O", 0.0192, 0.0632, 0.8725], ["Al", 0.8603, 0.5787, 0.7466], ["O", 0.4188, 0.6072, 0.4986], ["Ga", 0.9296, 0.3807, 0.609], ["O", 0.5594, 0.9153, 0.6089], ["Ga", 0.3123, 0.1118, 0.8233], ["Ga", 0.1931, 0.0434, 0.901], ["Al", 0.095, 0.139, 0.5164], ["O", 0.3417, 0.379, 0.8024], ["O", 0.8894, 0.5814, 0.952], ["Ga", 0.1205, 0.3172, 0.8091], ["O", 0.0969, 0.9809, 0.9392], ["Ga", 0.4053, 0.598, 0.6497], ["Ga", 0.5309, 0.2875, 0.5437], ["O", 0.4231, 0.8271, 0.9703], ["O", 0.328, 0.2953, 0.619], ["O", 0.5175, 0.1906, 0.658], ["O", 0.6405, 0.6417, 0.8129], ["O", 0.1003, 0.1948, 0.976], ["O", 0.7831, 0.2212, 0.5043], ["Ga", 0.4153, 0.8653, 0.8731], ["Ga", 0.9125, 0.9248, 0.5215], ["Ga", 0.3422, 0.2825, 0.9015], ["Ga", 0.6925, 0.8923, 0.9065], ["O", 0.5999, 0.283, 0.8495], ["Ga", 0.5586, 0.0792, 0.6124], ["O", 0.9601, 0.9163, 0.7253], ["Ga", 0.4574, 0.7634, 0.5109], ["O", 0.8099, 0.5513, 0.6943], ["Ga", 0.9882, 0.8916, 0.9114], ["O", 0.3761, 0.5846, 0.9365], ["Al", 0.6852, 0.3469, 0.7617], ["O", 0.6819, 0.5677, 0.466], ["Al", 0.7487, 0.2814, 0.9473], ["Ga", 0.1468, 0.4606, 0.6372], ["O", 0.3485, 0.3255, 0.9551], ["O", 0.1812, 0.1388, 0.5602], ["Ga", 0.9992, 0.8718, 0.6766], ["O", 0.6089, 0.049, 0.8151], ["O", 0.6526, 0.3251, 0.7098], ["O", 0.3809, 0.2316, 0.5466], ["O", 0.8387, 0.9532, 0.8971], ["O", 0.2816, 0.5322, 0.6187], ["O", 0.1432, 0.1307, 0.7162], ["Ga", 0.513, 0.7436, 0.8048], ["O", 0.5928, 0.5266, 0.888], ["O", 0.2863, 0.9953, 0.8592], ["Al", 0.3016, 0.8378, 0.6854], ["O", 0.9747, 0.5472, 0.7832], ["O", 0.8054, 0.724, 0.7476], ["Al", 0.6159, 0.7874, 0.6283], ["O", 0.1851, 0.2135, 0.4831], ["O", 0.6758, 0.5723, 0.5519], ["O", 0.1721, 0.1715, 0.803], ["O", 0.5369, 0.6497, 0.6214], ["O", 0.0772, 0.6225, 0.8792], ["O", 0.7787, 0.1343, 0.9471], ["O", 0.9252, 0.4757, 0.8738], ["O", 0.9344, 0.7985, 0.9518], ["Al", 0.3337, 0.659, 0.7429], ["O", 0.9704, 0.8436, 0.5624], ["O", 0.7002, 0.4512, 0.6336], ["O", 0.7401, 0.2194, 0.7812], ["O", 0.5984, 0.3095, 0.9435], ["O", 0.5343, 0.9351, 0.9016], ["O", 0.1851, 0.1293, 0.6335], ["O", 0.3352, 0.999, 0.6914], ["Al", 0.8869, 0.3322, 0.8738], ["O", 0.3986, 0.0493, 0.5999], ["O", 0.3912, 0.8207, 0.5543], ["O", 0.9337, 0.2167, 0.6255], ["O", 0.3934, 0.2118, 0.8523], ["O", 0.3541, 0.0475, 0.7745], ["Ga", 0.284, 0.5303, 0.494], ["O", 0.7363, 0.7703, 0.5946], ["O", 0.178, 0.6624, 0.9689], ["O", 0.678, 0.6413, 0.9771], ["O", 0.1482, 0.454, 0.8305], ["Al", 0.4112, 0.8951, 0.5977], ["O", 0.7576, 0.3508, 0.8994], ["O", 0.9568, 0.2526, 0.9122], ["O", 0.0278, 0.0203, 0.4975], ["O", 0.7524, 0.479, 0.7654], ["O", 0.3955, 0.8447, 0.4671], ["O", 0.6013, 0.5904, 0.7224], ["O", 0.5698, 0.0833, 0.7284], ["O", 0.3635, 0.82, 0.6389], ["O", 0.4993, 0.4181, 0.5762], ["Ga", 0.8456, 0.101, 0.6476], ["Al", 0.8855, 0.3132, 0.5244], ["O", 0.9387, 0.7467, 0.649], ["O", 0.9897, 0.5088, 0.6356], ["O", 0.193, 0.7642, 0.8133], ["O", 0.4734, 0.4587, 0.6664], ["O", 0.335, 0.3908, 0.4677], ["O", 0.9163, 0.9645, 0.6391], ["Al", 0.2798, 0.5079, 0.8114], ["O", 0.5513, 0.0754, 0.977], ["O", 0.0925, 0.3532, 0.6019], ["O", 0.6104, 0.0887, 0.479], ["Al", 0.9273, 0.6067, 0.6686], ["O", 0.33, 0.665, 0.6905], ["Al", 0.6062, 0.3749, 0.8941], ["O", 0.8648, 0.8815, 0.4701], ["Al", 0.3024, 0.1593, 0.5924], ["Ga", 0.3147, 0.725, 0.9509], ["Ga", 0.7794, 0.5332, 0.5086], ["O", 0.1668, 0.6048, 0.4701], ["Al", 0.0703, 0.8545, 0.8196], ["O", 0.198, 0.2141, 0.8983], ["Al", 0.6796, 0.17, 0.8292], ["O", 0.8033, 0.1544, 0.7], ["O", 0.5603, 0.3999, 0.7867], ["Ga", 0.6614, 0.7395, 0.7237], ["O", 0.8258, 0.6847, 0.5134], ["O", 0.5029, 0.7154, 0.8671], ["Al", 0.6411, 0.6518, 0.8667], ["O", 0.4151, 0.8589, 0.8177], ["O", 0.3108, 0.8094, 0.74], ["O", 0.5743, 0.3445, 0.4956], ["O", 0.6039, 0.1614, 0.5649], ["O", 0.9766, 0.2936, 0.8309], ["O", 0.7323, 0.7395, 0.8939]]}, "definitions": "The barrier for holes is the channel's valence edge less the insulator's, and that for electrons is the insulator's conduction edge less the channel's. By our own rule, the glass's valence edge passes over one filled level for every 20 anions, which in oxides usually puts it 0.2 to 0.7 eV under the highest, and with nitrogen can put it further. Its conduction edge passes over up to as many empty levels that are spread over fewer than ten atoms.", "run_times": ["r²SCAN and HSE06 on the channel's crystal in our DFT code (8 atoms): 28 s on 16 vCPUs (AMD EPYC).", "melt, quench and vibrations of the glass with PET-MAD, 6 runs (125 atoms): 1,431 to 3,516 s each on 4 vCPUs (AMD EPYC, Intel Xeon).", "r²SCAN relaxation of the glass in our DFT code, 6 runs (125 atoms): 185 to 654 s each on 16 vCPUs (AMD EPYC, Intel Xeon).", "levels of the glass in our DFT code, once with HSE06 and twice with dielectric-dependent PBE0, 6 runs (125 atoms): 289 to 630 s each on 16 vCPUs (AMD EPYC, Intel Xeon).", "melt and quench of the insulator on the channel with PET-MAD, 10 runs (270 atoms): 1,260 to 2,231 s each on 16 vCPUs (AMD EPYC).", "r²SCAN relaxation of the stack in our DFT code, 10 runs (270 atoms): 179 to 487 s each on 16 vCPUs (AMD EPYC, Intel Xeon)."]}